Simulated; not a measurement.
{"formula": "SrRhAlSi2", "space_group": "I-4m2", "property": "Bader charges", "method": {"name": "r²SCAN, with Bader's analysis of the density", "program": "our DFT code", "known_error": "In our tests on over 100 crystals, our DFT code's and VASP's mean charges of an element differed by 0.01 e in the median, and by about 0.3 e at most, in perchlorates, where our DFT code's match a calculation with all the electrons."}, "notes": ["A Bader charge is not an oxidation state: in a salt it's usually smaller, and in an alloy it also counts how the atoms share the space.", "Our own script averages the atoms' charges, and gives any maximum of the density on a bond between two like atoms of a non-metal or metalloid to those atoms.", "Electrons between the atoms, as in an electride, count as an atom's unless the density has a maximum there."], "structure": {"cell": {"a": 4.104, "c": 10.751}, "sites": [["Sr", "2a", 0, 0, 0], ["Rh", "2c", 0, 0.5, 0.25], ["Al", "2d", 0, 0.5, 0.75], ["Si", "4e", 0, 0, 0.3821]], "relaxed_in": "r²SCAN", "starting_structure": "a calculated one from the Alexandria database"}, "values": {"mean_charges_e": {"Sr": 1.32, "Rh": -1.07, "Al": 1.89, "Si": -1.07}, "mean_basin_volumes_Å3": {"Sr": 16.9, "Rh": 21.7, "Al": 7.1, "Si": 22.4}}, "ground_state": {"method": "r²SCAN", "program": "our DFT code", "energy_above_hull_meV_per_atom": 63, "magnetic_order": "none"}, "run_times": {"this_property": ["Our DFT code, r²SCAN single point with Bader charges (5 atoms, 972 k-points): 13 s on 4 vCPUs (AMD EPYC)."]}}